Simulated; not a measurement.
{"formula": "Tl3Cr2Cl7", "space_group": "I4/mmm", "property": "magnetocrystalline anisotropy and orbital moments", "method": {"name": "r²SCAN with spin–orbit coupling, by second variation with a local stand-in for r²SCAN's exchange–correlation kernel in the spins' response", "program": "dft", "known_error": "On 20 ferromagnetic metals in our tests, given their measured structures and orders, it had the measured easy direction for 15 and the anisotropy constant within a factor of two for 10, but another order can reverse its sign."}, "notes": ["These values belong to the calculated collinear order, which may well not be the real one, and another order would have others.", "The finest k-mesh has 1,152 points, with 169 empty bands and a smearing of 0.1 eV.", "The remaining notes are on the crystal's structure and ground state.", "r²SCAN+U+rVV10 can choose the wrong magnetic order, or give one to a crystal that really has none."], "caution": "The crystal's structure or ground state is in some doubt; see the notes after the results.", "structure": {"cell": {"a": 4.913, "c": 25.44}, "sites": [["Tl", "2a", 0, 0, 0], ["Tl", "4e", 0, 0, 0.1825], ["Cr", "4e", 0, 0, 0.4026], ["Cl", "2b", 0, 0, 0.5], ["Cl", "4e", 0, 0, 0.3058], ["Cl", "8g", 0, 0.5, 0.095]], "relaxed_in": "r²SCAN+U+rVV10 (U = 1 eV on Cr)", "starting_structure": "a calculated one from the Alexandria database"}, "values": {"anisotropy_constant_MJ_per_m3": null}, "ground_state": {"method": "r²SCAN+U+rVV10", "program": "dft", "energy_above_hull_meV_per_atom": 22, "magnetic_order": "ferromagnetic", "kind_of_order_is_decided_in_this_method": false}, "notes_on_the_results": {"notes": ["None of the figures below is given as a value, since it is an oxide or a halide that comes out as a metal, which is often false and then spoils the anisotropy.", "Spin–orbit coupling is added to the collinear state by second variation. In r²SCAN the spin moments within atomic spheres are Cr 3.50 μB. This calculation leaves out the U, so its moments and gap differ from the ground state's. The net spin moment gives μ₀M = 0.30 T.", "The spins come out lying in the plane at right angles to c. Along c they cost 0.0113 meV per magnetic atom more, so K = −0.0118 MJ/m³, to within about 0.0032 from the k-points and their smearing.", "Orbital moments within atomic spheres, in second variation, with the spins along c and then along a, and positive where parallel to the atom's spin: Cr −0.020 and −0.020 μB.", "The remaining notes are on the crystal's structure and ground state.", "The magnetic order is undecided, since the lowest states are too close to rank with confidence.", "The Cr ions lie on a symmetry axis and, by a rough count from the net moment, may have their d level partly filled, and no run started from a Jahn–Teller distortion that alternates from ion to ion. So r²SCAN+U+rVV10 could have missed a gap that needs such a distortion, or an order of the orbitals or charges.", "The crystal comes out as a metal with its U, which suits insulators: a U favours moments, and an order of charges or orbitals that would open a gap can be missed."]}, "run_times": {"this_property": ["r²SCAN single point with force-theorem magnetic anisotropy, 2 runs (12 atoms, 144 k-points, spin-polarised): 45 s and 2.2 min (1,152-point k-mesh for the non-self-consistent bands) on 16 vCPUs (Intel Xeon).", "pymatgen, Ewald sums of magnetic dipoles: 2 s on 4 vCPUs (AMD EPYC).", "Together these used 47 vCPU-minutes."]}}